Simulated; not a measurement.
{"formula": "Ag4HgSi2S7", "space_group": "Cc", "property": "electronic permittivity and Born charges", "method": {"name": "HSE06 perturbation theory, with the ions held, on the structure from r²SCAN", "program": "dft", "known_error": "In our tests of HSE06 on 19 crystals without moments, the electronic permittivity was typically 2% from the measured one, and at worst 35% too low."}, "notes": ["The indices and the reflectance, at normal incidence, hold well below the gap and above the vibrations, and the polarisability is by Clausius and Mossotti's relation. A single permittivity is a mean over directions, and the single index and the reflectance follow from the mean electronic permittivity. The principal indices are listed lowest first, and the birefringence is their spread.", "Tensors have x along a and y in the plane of a and b, and a Born tensor is that of the atom at its site's listed position, with a row for each direction of the field. An element's sites are numbered in the structure's order.", "The structure's stability wasn't tested in HSE06.", "The values leave out spin–orbit coupling.", "The remaining notes are on the crystal's structure and ground state.", "r²SCAN puts Cu's and Ag's filled d levels too high, so such a compound's gap is typically 0.6 to 1.1 eV too narrow, and can close."], "caution": "Some of these results are doubtful; see the notes after them.", "structure": {"cell": {"a": 17.298, "b": 6.697, "c": 10.551, "beta": 92.41}, "sites": [["Ag", "4a", 0, 0.0954, 0], ["Ag", "4a", 0.0646, 0.2739, 0.3649], ["Ag", "4a", 0.2174, 0.3046, 0.0668], ["Ag", "4a", 0.2758, 0.1708, 0.4532], ["Hg", "4a", 0.4316, 0.1592, 0.1908], ["Si", "4a", 0.1395, 0.1824, 0.7101], ["Si", "4a", 0.3482, 0.3282, 0.7813], ["S", "4a", 0.0545, 0.3259, 0.8217], ["S", "4a", 0.1091, 0.1144, 0.1686], ["S", "4a", 0.1616, 0.3414, 0.5456], ["S", "4a", 0.2436, 0.1739, 0.8443], ["S", "4a", 0.316, 0.3674, 0.2509], ["S", "4a", 0.3888, 0.1913, 0.6142], ["S", "4a", 0.4277, 0.2799, 0.9348]], "relaxed_in": "r²SCAN", "starting_structure": "a guess, made by putting other elements into another crystal's structure, and relaxing or resizing it with learned potentials"}, "values": {"electronic_permittivity": 5.87, "refractive_index": 2.42, "principal_refractive_indices": [2.381, 2.401, 2.487], "birefringence": 0.106, "reflectance_below_the_gap": 0.173, "electronic_polarisability_Å3_per_formula_unit": 45.1, "electronic_permittivity_tensor": [[6.02, 0, 0.24], [0, 5.77, 0], [0.24, 0, 5.84]], "born_charges_e": [{"site": "Ag1", "mean": 1.12, "tensor": [[1.15, 0.02, 0.04], [-0.03, 0.99, 0.07], [-0.08, 0.04, 1.23]]}, {"site": "Ag2", "mean": 1.1, "tensor": [[1.11, 0, 0.11], [0.03, 1.09, 0.06], [0.03, -0.05, 1.09]]}, {"site": "Ag3", "mean": 1.11, "tensor": [[1.07, 0.12, 0.02], [0.1, 1.17, 0.01], [0, 0.05, 1.09]]}, {"site": "Ag4", "mean": 1.09, "tensor": [[1.04, 0.08, -0.07], [0.05, 1.03, 0.03], [0.01, 0.03, 1.2]]}, {"site": "Hg", "mean": 2.54, "tensor": [[2.63, -0.02, 0.44], [-0.16, 2.77, 0.31], [0.18, 0.05, 2.23]]}, {"site": "Si1", "mean": 2.95, "tensor": [[3.31, -0.19, -0.34], [0.22, 2.66, 0.33], [0.11, -0.1, 2.89]]}, {"site": "Si2", "mean": 3.02, "tensor": [[2.99, 0.26, 0], [-0.49, 3.2, 0.51], [0.54, -0.17, 2.86]]}, {"site": "S1", "mean": -1.89, "tensor": [[-2.59, 0.57, 0.36], [0.44, -1.58, -0.15], [0.32, -0.2, -1.49]]}, {"site": "S2", "mean": -1.7, "tensor": [[-1.46, 0.24, -0.08], [0.28, -2.28, 0.33], [-0.13, 0.22, -1.35]]}, {"site": "S3", "mean": -1.69, "tensor": [[-1.46, -0.24, 0.27], [-0.18, -1.45, 0.47], [0.2, 0.53, -2.15]]}, {"site": "S4", "mean": -1.89, "tensor": [[-2.89, -0.53, -0.29], [-0.52, -1.26, 0.15], [-0.43, 0.22, -1.52]]}, {"site": "S5", "mean": -1.91, "tensor": [[-1.51, 0.16, 0.07], [-0.1, -2.94, -0.18], [0.09, -0.47, -1.29]]}, {"site": "S6", "mean": -1.91, "tensor": [[-1.49, 0.35, 0.33], [0.44, -2.13, -0.35], [0.26, -0.39, -2.1]]}, {"site": "S7", "mean": -1.95, "tensor": [[-1.91, 0.08, -0.85], [0.1, -1.25, 0.14], [-1.08, 0.34, -2.69]]}]}, "ground_state": {"method": "r²SCAN", "program": "dft", "energy_above_hull_meV_per_atom": 3, "magnetic_order": "none"}, "notes_on_the_results": {"notes": ["Those differ slightly, which adds to the error of any difference between the runs, and can by itself fail a check.", "The field's first k-mesh was too coarse, so HSE06's response is from a finer one.", "Where the gap without exact exchange is narrow or closed, as it is here, HSE06's electronic permittivity can be far off."]}, "run_times": {"this_property": ["HSE06 single point (28 atoms, 9 k-points): 57 s on 16 vCPUs (Intel Xeon).", "HSE06 DFPT permittivity and Born charges with their ground state (28 atoms, 9 k-points): 17 min on 32 vCPUs (Intel Xeon).", "r²SCAN DFPT permittivity and Born charges with their ground state (28 atoms, 9 k-points): 3.0 min on 16 vCPUs (Intel Xeon).", "r²SCAN DFPT permittivity and Born charges with their ground state (28 atoms, 24 k-points, further k-points of its own for the field's response): 7.3 min on 16 vCPUs (Intel Xeon).", "HSE06 DFPT permittivity and Born charges with their ground state (28 atoms, 30 k-points, further k-points of its own for the field's response): 17 min on 32 vCPUs (Intel Xeon).", "Together these used 21 vCPU-hours."]}}